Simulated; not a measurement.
{"formula": "Mn3Sn", "space_group": "P6_3/mmc", "property": "dilute substitutional solute", "of": {"solute": "Ti"}, "method": {"name": "r²SCAN supercell, relaxed in a fixed cell and corrected for its strain", "program": "dft", "known_error": "In pure non-magnetic metals, plain r²SCAN missed 22 measured heats of solution by 0.13 eV on average and up to 0.5, 32 changes of volume by 0.6 Å³ and up to 3.8, with transition metals' the worst, and 18 bindings with a vacancy by 0.07 eV and up to 0.2, and all three heats at saturation were 0.3 to 0.7 eV too high; no compound was checked; no magnet was checked in this functional."}, "notes": ["Those differ slightly, which adds to the error of any difference between the runs, and can by itself fail a check.", "One atom of Ti took the place of one of Mn or Sn in an antiferromagnetic supercell of 64 atoms that repeats every 10.9 Å, and the atoms were relaxed in the fixed cell. Each of six unlike sites was calculated.", "No site between the atoms was calculated. Each relaxation kept its starting symmetry, so a lower form with less would have been missed. Zero-point motion and the entropy of vibrations are left out.", "The values leave out spin–orbit coupling.", "The remaining notes are on the crystal's structure and ground state.", "A real form can lie above another if it is made at high pressure or temperature. DFT can also misrank two forms, as r²SCAN puts rutile above anatase, and hcp Co above bcc.", "r²SCAN can give a metal moments that are too large, or that the real one lacks, and can choose the wrong order.", "r²SCAN's large moments on Mn made several metals' volumes over 5% too large in our tests."], "caution": "The crystal's structure or ground state is in some doubt; see the notes after the results.", "structure": {"cell": {"a": 5.744, "c": 4.621}, "sites": [["Mn", "6h", 0.8381, 0.6762, 0.25], ["Sn", "2c", "1/3", "2/3", 0.25]], "relaxed_in": "r²SCAN", "starting_structure": "a measured one from the Crystallography Open Database"}, "values": {"replaces": "Mn", "heat_of_solution_from_its_element_eV": -0.69, "chemical_potential_of_the_replaced_atom_for_that_heat_from_its_element_eV": 0.0, "heat_of_solution_at_saturation_eV": 0.07, "change_of_volume_Å3_per_solute_atom": 1.6, "solute_moment_μB": 1.2}, "ground_state": {"method": "r²SCAN", "program": "dft", "energy_above_hull_meV_per_atom": 17, "magnetic_order": "antiferromagnetic"}, "notes_on_the_results": {"notes": ["Its heat of solution on Mn is −0.69 eV, counted from ω-Ti (space group P6/mmm, lower in r²SCAN than its usual form), so dissolving it gives off heat. That is for the growth of the host that favours the solute most, with a chemical potential, counted from the element at 0 K, of 0.00 eV for Mn, in equilibrium with solid Mn₃Sn₂ from the Materials Project. It would be −0.57 eV on Mn, −0.48 eV on Mn, −0.48 eV on Mn, −0.22 eV on Sn and 0.40 eV on Sn, in the growth that favours each. At saturation the heat on Mn is 0.07 eV, with chemical potentials, counted from the elements at 0 K, of −0.75 eV for Ti and 0.00 eV for Mn, in equilibrium with solid Mn₂TiSn (structure by analogy). The higher that is, the less dissolves.", "Relaxing moves the nearest atoms: 8 Mn by between 0.04 Å inwards and 0.11 Å outwards; 4 Sn by 0.03 Å outwards on average. By the cell's stress and the host's bulk modulus, each atom of Ti would swell the crystal by 1.6 Å³, or 10% of a mean atom's volume. The Ti has a moment of 1.17 μB. A real solute's may fluctuate or be screened, which this calculation can't show, and its size and heat depend on it.", "The remaining notes are on the crystal's structure and ground state.", "The crystal lies 17 meV per atom above another structure of this formula, one built by analogy with a form of Ni₃Sn, in space group Pm-3m.", "A non-collinear magnetic order, of which none was calculated, is likely to be lower.", "In its magnetic order, a distortion strains the crystal by up to 0.4% and shifts atoms by up to 0.04 Å, which is averaged out in the structure that is given."]}, "run_times": {"this_property": ["Choice of a supercell: 2 s on 16 vCPUs (Intel Xeon).", "r²SCAN single point, 14 runs (spin-polarised): from 65 s (16 atoms, 756 k-points) to 8.6 min (64 atoms, 189 k-points) on 16 vCPUs (AMD EPYC), summing to 50 min.", "r²SCAN single point (64 atoms, 189 k-points, spin-polarised): 4.8 min on 32 vCPUs (AMD EPYC).", "r²SCAN relaxation in a fixed cell, 12 runs (64 atoms, 16 k-points, spin-polarised): from 1.7 min (4 steps) to 3.5 min (8 steps) on 16 vCPUs (AMD EPYC), summing to 27 min.", "r²SCAN single point, 6 runs (64 atoms, 16 k-points, spin-polarised): 5.1 to 5.8 min each on 16 vCPUs (AMD EPYC), summing to 33 min.", "Together these used 32 vCPU-hours.", "Its runs, timed or not, include those on the perfect crystal, but not any shared ones behind its elements' energies and its competing phases."]}}